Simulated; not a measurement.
{"formula": "Ag2NiSnF8", "space_group": "P2/m", "property": "magnetic ground state among collinear orders", "method": {"name": "r²SCAN+U (U = 2.4 eV on Ni)", "program": "dft", "known_error": "On oxides and halides with a U in our tests, it told rightly whether a magnet has a net moment or is an antiferromagnet in 158 of 184, missed measured ordered moments by 0.3 μB on average, and gave an order to 10 of 11 that really have none. Its competing phases and elements may have used one too. Put on one zero, their energies agreed within 0.13 meV per atom in nine of ten, but about one magnetic run in fifty ended in another state."}, "notes": ["The moments are spins alone, and a site's is that within a sphere whose radius is about 0.4 of its atom's shortest bond.", "The values with spin–orbit coupling rest on a further run, with no atom moved and the spins started along c. All the others leave it out.", "In our tests on five chlorides and bromides, the gap in r²SCAN with a U was up to 1.5 eV too narrow. We have tested no fluoride, whose gap may be several eV too narrow."], "caution": "Some of these results are doubtful; see the notes after them.", "values": {"magnetic_order": "antiferromagnetic", "kind_of_order_is_decided_in_this_method": true, "net_moment_μB_per_formula_unit": 0.0, "site_moments_μB": {"Ni": [1.71, -1.71]}, "with_spin_orbit": {"sizes_of_spin_moments_μB": {"Ni": 1.71}}, "without_it_on_the_same_k_points": {"sizes_of_spin_moments_μB": {"Ni": 1.71}}, "list_of_orders": [{"order": "the ground state's order (spins opposed in none of the Ni–Ni pairs at 5.05 Å, all at 5.58 Å and all at 6.36 Å)", "energy_meV_per_magnetic_atom": -0.9}, {"order": "spins opposed in all of the Ni–Ni pairs at 5.05 Å, none at 5.58 Å and all at 6.36 Å", "energy_meV_per_magnetic_atom": -0.8}, {"order": "spins opposed in none of the Ni–Ni pairs at 5.05 Å, all at 5.58 Å and none at 6.36 Å", "energy_meV_per_magnetic_atom": -0.7}, {"order": "spins opposed in all of the Ni–Ni pairs at 5.05 Å, none at 5.58 Å and none at 6.36 Å", "energy_meV_per_magnetic_atom": -0.6}, {"order": "parallel spins", "energy_meV_per_magnetic_atom": 0}]}, "structure": {"cell": {"a": 5.054, "b": 6.361, "c": 5.578, "beta": 91.76}, "sites": [["Ag", "2i", 0, 0.23, 0], ["Ni", "1g", 0.5, 0, 0.5], ["Sn", "1h", 0.5, 0.5, 0.5], ["F", "2m", 0.2725, 0, 0.223], ["F", "2n", 0.264, 0.5, 0.2143], ["F", "4o", 0.2947, 0.263, 0.6372]], "relaxed_in": "r²SCAN+U (U = 2.4 eV on Ni)", "starting_structure": "a calculated one from the Alexandria database"}, "ground_state": {"method": "r²SCAN+U", "program": "dft", "energy_above_hull_meV_per_atom": 80}, "notes_on_the_results": {"notes": ["By their coarse meshes of k-points, the list's energies can be several meV off.", "The lowest orders that were compared lie within 1 meV per magnetic atom of each other, so in this method the crystal would order only below about 10 K, if at all, unless other pairs of spins couple more strongly.", "Spins are parallel out to 5.05 Å, and opposed in all of the Ni–Ni pairs at 5.58 Å and in all at 6.36 Å. The spins form alternating (011) layers, 4.2 Å apart.", "This is the lowest state found from nine collinear starts. The list's distances and energies, per Ni, are from rougher runs with fewer k-points, on the structure relaxed from parallel spins. With the full k-points, and relaxed only where that promised a gain, this state lies 0.9 meV per Ni below parallel spins. Relaxing this order promised next to no gain, so its structure is the one to which the parallel start relaxed. The list leaves out further states, from −0.5 up."]}}